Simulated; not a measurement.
{"formula": "DyCrO4", "space_group": "I4_122", "property": "band gap", "method": {"name": "HSE06, without phonons or spin–orbit coupling", "program": "our DFT code", "known_error": "In our tests on 44 magnetic insulators of 3d metals, HSE06 missed the measured gap, mostly an edge of absorption, by 0.7 eV on average, and was usually too wide."}, "notes": ["The least direct gap is taken within one spin.", "HSE06's band edges were sought on its k-mesh, at points where the ground state's bands lie at or near their edges, and where its own levels pointed to a narrower gap. So a place that symmetry doesn't fix is usually taken from those bands, and is only rough.", "Real 4f levels can lie within the gap, and absorb light below it.", "HSE06 can hold up moments and open a false gap in a compound that is really a metal, as many with one d electron or a mixed valence are.", "Coordinates of k are in the reciprocal axes of the conventional cell.", "The remaining notes are on the crystal's structure and ground state.", "Dy is calculated as trivalent, with its 4f electrons held in the core, so their moment and levels are left out. Its PAW file is pslibrary's, regenerated with an added f projector that was set by agreement with VASP.", "r²SCAN+U can choose the wrong magnetic order, or give one to a crystal that really has none.", "With a U, an order of the d orbitals can distort a crystal far more than it really does."], "structure": {"cell": {"a": 7.106, "c": 6.232}, "sites": [["Dy", "4a", 0, 0, 0], ["Cr", "4b", 0, 0, 0.5], ["O", "16g", 0.005, 0.6829, 0.9243]], "relaxed_in": "r²SCAN+U (U = 1 eV on Cr)", "starting_structure": "a measured one from the Crystallography Open Database"}, "values": {"band_gap_eV": 1.99, "gap_type": "indirect", "valence_top_at": "near k = (0.48, 0.48, 0.44)", "conduction_bottom_at": "Γ", "least_direct_gap_eV": 2.32, "least_direct_gap_at": "near k = (0.22, 0.22, 0)", "sizes_of_the_largest_moments_within_atomic_spheres_μB": {"Cr": 0.79}}, "measured": ["Measured on DyCrO4 (scheelite, I41/a): ordered moment 0.99 μB (for Cr, 1.2 K, neutron powder diffraction)."], "ground_state": {"method": "r²SCAN+U", "program": "our DFT code", "energy_above_hull_meV_per_atom": 0, "band_gap_eV": 0.39, "magnetic_order_without_4f_moments": "ferromagnetic"}, "notes_on_the_results": {"notes": ["Both edges belong to the majority spin.", "The remaining notes are on the crystal's structure and ground state.", "The crystal's structure is within 0.1 Å of space group I4_1/amd.", "The crystal's relaxation began in space group I4_1/amd with 12 atoms in the primitive cell, and didn't keep that symmetry."]}, "run_times": {"this_property": ["Our DFT code, HSE06 single point with band energies (12 atoms, 45 k-points, bands at 8 k-points, spin-polarised): 3.4 min on 16 vCPUs (AMD EPYC)."]}}